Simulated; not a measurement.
{"formula": "InTeSe", "space_group": "P2_1/c", "property": "dielectric response", "method": {"name": "r²SCAN perturbation theory for the field, and r²SCAN+rVV10 finite displacements for the vibrations, at 0 K", "program": "dft", "known_error": "In our tests against measurements, in r²SCAN, electronic permittivities of main-group and closed-shell compounds were typically 4% too high (65 crystals), and static ones from 20 to 40 were 16% off (20, mostly measured at room temperature)."}, "notes": ["In our tests on crystals that have gaps under 1.5 eV and no Pb or Bi, the electronic permittivity was up to 40% off.", "The indices and the reflectance, at normal incidence, hold well below the gap and above the vibrations, and the polarisability is by Clausius and Mossotti's relation. A single permittivity is a mean over directions, and the single index and the reflectance follow from the mean electronic permittivity. The principal indices are listed lowest first, and the birefringence is their spread.", "Tensors have x along a and y in the plane of a and b, and a Born tensor is that of the atom at its site's listed position, with a row for each direction of the field.", "The listed frequencies are harmonic, at Γ and transverse, with each degenerate set given once. Stability away from Γ wasn't calculated.", "The values leave out spin–orbit coupling.", "The remaining notes are on the crystal's structure and ground state.", "Without spin–orbit coupling, a narrow gap in r²SCAN+rVV10 of a compound of Sb, Te, Hg or Tl can be too wide as well as too narrow."], "caution": "Some of these results are doubtful; see the notes after them.", "structure": {"cell": {"a": 8.142, "b": 6.38, "c": 7.414, "beta": 107.22}, "sites": [["In", "4e", 0.1875, 0.159, 0.3659], ["Te", "4e", 0.357, 0.0284, 0.7305], ["Se", "4e", 0.0991, 0.6417, 0.6013]], "relaxed_in": "r²SCAN+rVV10", "starting_structure": "a calculated one from the Alexandria database"}, "values": {"static_permittivity": 22.0, "electronic_permittivity": 12.7, "ionic_permittivity": 9.34, "refractive_index": 3.56, "principal_refractive_indices": [2.935, 3.471, 4.162], "birefringence": 1.228, "reflectance_below_the_gap": 0.315, "electronic_polarisability_Å3_per_formula_unit": 17.5, "static_permittivity_tensor": [[15.8, 0, 2.8], [0, 36.4, 0], [2.8, 0, 13.7]], "electronic_permittivity_tensor": [[10.5, 0, 1.7], [0, 17.3, 0], [1.7, 0, 10.1]], "born_charges_e": [{"site": "In", "mean": 2.73, "tensor": [[1.94, 0.37, -0.23], [-0.05, 3.02, -0.91], [-0.57, -0.21, 3.23]]}, {"site": "Te", "mean": -2.13, "tensor": [[-1.33, -1.24, 0.15], [-0.93, -3.09, -0.15], [-0.02, -0.87, -1.97]]}, {"site": "Se", "mean": -0.6, "tensor": [[-0.61, 1.77, 0.08], [2.06, 0.07, 0.92], [0.58, 1.22, -1.26]]}], "infrared_active_frequencies_cm-1": [47, 56, 63, 68, 74, 81, 83, 129, 140, 153, 153, 169, 171, 177, 187], "permittivity_that_each_adds": [0.31, 4.29, 0.51, 0.03, 0.27, 0.94, 0.77, 0.08, 0.03, 0.51, 0.04, 0.28, 0.52, 0.67, 0.08], "other_optical_frequencies_cm-1": [48, 49, 60, 64, 67, 73, 77, 85, 131, 140, 147, 152, 169, 175, 186, 191, 192, 198], "highest_polar_longitudinal_frequency_cm-1": 198}, "ground_state": {"method": "r²SCAN+rVV10", "program": "dft", "energy_above_hull_meV_per_atom": 105, "magnetic_order": "none"}, "notes_on_the_results": {"notes": ["Light that passes straight through the layers has indices of 3.009 and 4.162, which differ by 1.153. The least direct gap is only 1.19 eV in r²SCAN+rVV10, whose gaps are usually too narrow, so the electronic permittivity and the figures that grow with it may be too large. In our tests r²SCAN's ε∞ was 7% above measurement in GaAs, but 29% in Cu₂O, whose band edge has d states.", "For a field straight across the layers the static permittivity is 17.2. Of the 9.34 that the ions add to the mean permittivity, 4.29 comes from the vibration at 56 cm⁻¹ (kinetic energy 83% Te and 15% In), 0.94 from that at 81 cm⁻¹ (66% Se and 30% Te) and 0.77 from that at 83 cm⁻¹ (52% Se, 33% Te and 15% In). The lowest vibration that adds 0.1 or more is at 47 cm⁻¹ (57% In, 23% Te and 21% Se), and adds 0.31. The polar vibrations' mean frequency, weighted by what each adds and taken over inverse squares, is 68 cm⁻¹.", "The lowest optical vibration's kinetic energy is 57% In, 23% Te and 21% Se, and the highest one's 55% In, 30% Se and 15% Te.", "The structure's symmetry forbids piezoelectricity."]}, "run_times": {"this_property": ["r²SCAN+rVV10 finite-difference Γ-point phonons with their ground state (12 atoms, 60 k-points): 9 s on one H100 GPU.", "r²SCAN DFPT permittivity and Born charges with their ground state (12 atoms, 60 k-points, further k-points of its own for the field's response): 1.8 min on 16 vCPUs (AMD EPYC).", "Together these used 28 vCPU-minutes and 9 s of an H100."]}}